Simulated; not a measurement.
{"formula": "KTlCaCl4", "space_group": "I4mm", "property": "effective masses", "method": {"name": "r²SCAN+rVV10 without spin–orbit coupling or phonons, as the bare bands' conductivity masses, averaged over each edge's carriers at 300 K", "program": "The DFT code and BoltzTraP2 26.3.1"}, "notes": ["A carrier's mass is the harmonic mean over directions.", "The distance to the next band is the least at one k-point, among the states within 0.1 eV of the edge.", "Spin–orbit coupling on its heavy atoms can change the masses markedly.", "Values are capped at 50 mₑ. A heavier mass is only rough, and the interpolation's noise can make it far too light.", "Coordinates of k are in the reciprocal axes of the conventional cell.", "The remaining notes are on the crystal's structure and ground state.", "Without spin–orbit coupling, the gap in r²SCAN+rVV10 of a halide of Tl or Pb is typically about 10% too narrow.", "With spin–orbit coupling a gap in r²SCAN+rVV10 is usually too narrow, so it needn't be nearer the real one than the gap without."], "caution": "Some of these results are doubtful; see the notes after them.", "values": {"electron_mass_mₑ": 1.0, "electron_masses_by_direction_mₑ": {"in the ab plane": 0.69, "along c": "over 50"}, "electron_density_of_states_mass_mₑ": 3.7, "effective_density_of_conduction_states_at_300_K_per_cm3": 1.8e+20, "conduction_bottom_at": "zone-boundary point k = (0.5, 0, 0.5)", "distance_to_the_next_conduction_band_eV": 0.79, "hole_mass_mₑ": 3.6, "hole_masses_by_direction_mₑ": {"in the ab plane": 3.2, "along c": 4.7}, "hole_density_of_states_mass_mₑ": 7.8, "effective_density_of_valence_states_at_300_K_per_cm3": 5.4e+20, "valence_top_at": "near k = (0.51, 0, 0)", "distance_to_the_next_valence_band_eV": 0.15}, "structure": {"cell": {"a": 5.257, "c": 15.785}, "sites": [["K", "2a", 0, 0, 0], ["Tl", "2a", 0, 0, 0.2817], ["Ca", "2a", 0, 0, 0.6392], ["Cl", "2a", 0, 0, 0.4664], ["Cl", "2a", 0, 0, 0.8084], ["Cl", "4b", 0, 0.5, 0.1316]], "relaxed_in": "r²SCAN+rVV10", "starting_structure": "a calculated one from the Alexandria database"}, "ground_state": {"method": "r²SCAN+rVV10", "program": "dft", "energy_above_hull_meV_per_atom": 65, "magnetic_order": "none"}, "notes_on_the_results": {"notes": ["The conduction band comes within 0.02 eV of its bottom at a point near k = (0.51, 0, 0) too.", "Electrons, whose edge lies at the zone-boundary point k = (0.5, 0, 0.5): 0.69 mₑ in the ab plane and 770 along c, with a harmonic mean of 1.04. Their band comes within 0.02 eV of that edge at a point near k = (0.51, 0, 0), where the gap counts as direct. Their density-of-states mass, with all bands and valleys, is 3.66 mₑ. At the edge's own wavevector, the next band lies 0.90 eV higher. Among the states within 0.1 eV of the edge, that vertical distance falls to about 0.79 eV."], "on_the_method": {"known_error": "We have no test on bands as narrow as its holes', whose masses depend strongly on the functional, and whose real carriers often hop as small polarons."}}, "run_times": {"this_property": ["r²SCAN+rVV10 single point with band energies, 2 runs (7 atoms, 36 k-points): 7 s (bands at 1 k-point) and 11 s (bands at 30 k-points) on 4 vCPUs (Intel Xeon).", "r²SCAN+rVV10 single point with band energies, 4 runs (7 atoms, 36 k-points): from 9 s (bands at 174 k-points) to 16 s (bands at 320 k-points) on 16 vCPUs (Intel Xeon), summing to 49 s.", "BoltzTraP2, band interpolation and Boltzmann transport (7 atoms, 4 bands, 433 irreducible k-points): 4 s on 4 vCPUs (AMD EPYC).", "Together these used 15 vCPU-minutes."]}}